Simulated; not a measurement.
{"formula": "PbAlCl5", "space_group": "C2/c", "property": "spin–orbit splittings at the band edges", "method": {"name": "r²SCAN with spin–orbit coupling", "program": "dft", "known_error": "In our tests on 11 semiconductors with no atom heavier than tellurium, r²SCAN's split-off energies were typically 5% under the measured ones (in Carrier and Wei, arXiv:cond-mat/0403409), while its gaps are usually too narrow, and its spin splittings have had only one test against measurement (Sakano et al., arXiv:1205.3005)."}, "notes": ["The bands, and so the gap, were made self-consistent with spin–orbit coupling, with no atom moved.", "The crystal has an inversion, which with time reversal keeps every level twofold, so no band's spins are split.", "Coordinates of k are in the reciprocal axes of the conventional cell.", "The remaining notes are on the crystal's structure and ground state.", "Without spin–orbit coupling, the gap in r²SCAN+rVV10 of a halide of Tl or Pb is typically about 10% too narrow.", "With spin–orbit coupling a gap in r²SCAN+rVV10 is usually too narrow, so it needn't be nearer the real one than the gap without."], "structure": {"cell": {"a": 10.351, "b": 9.38, "c": 10.408, "beta": 118.64}, "sites": [["Pb", "4a", 0, 0, 0], ["Al", "4e", 0, 0.4284, 0.25], ["Cl", "4e", 0, 0.9035, 0.25], ["Cl", "8f", 0.0331, 0.304, 0.437], ["Cl", "8f", 0.1869, 0.4332, 0.8167]], "relaxed_in": "r²SCAN+rVV10", "starting_structure": "a calculated one from the Alexandria database"}, "values": {"r²SCAN_gap_without_the_coupling_eV": 3.59, "r²SCAN_gap_with_the_coupling_eV": 2.77, "valence_top_at": "near k = (0, 0.44, 0)", "conduction_bottom_at": "near k = (0, 0.22, 0)", "valence_spin_splitting_meV": 0, "valence_spin_splitting_coefficient_α_eV_Å": 0, "conduction_spin_splitting_meV": 0, "conduction_spin_splitting_coefficient_α_eV_Å": 0}, "ground_state": {"method": "r²SCAN+rVV10", "program": "dft", "energy_above_hull_meV_per_atom": 89, "magnetic_order": "none"}, "notes_on_the_results": {"notes": ["Without the coupling, neither edge is a threefold level that lies clear of the other bands, so no split-off energy is given."]}, "run_times": {"this_property": ["r²SCAN single point (14 atoms, 30 k-points): 6 s on 4 vCPUs (AMD EPYC).", "r²SCAN single point (14 atoms, 96 k-points): 4 s on 16 vCPUs (AMD EPYC).", "r²SCAN single point with band energies, 2 runs (14 atoms, 30 k-points): 5 s (bands at 42 k-points) and 5 s (bands at 41 k-points) on 16 vCPUs (AMD EPYC).", "r²SCAN+SOC single point with band energies (14 atoms, 30 k-points, with a search for the band edges over many further k-points): 11 s on 16 vCPUs (AMD EPYC).", "Together these used 7.1 vCPU-minutes."]}}